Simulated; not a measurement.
{"formula": "La4SiO2", "space_group": "Cmcm", "property": "magnetic moments under pressure", "method": {"name": "r²SCAN, from cells of slightly less and more volume with the shape and atoms relaxed, at 0 K", "program": "dft", "known_error": "In our tests of r²SCAN on three strongly magnetic metals, the net moment's fall with pressure was within 12% of the measured one in two of them, but three times too small in YFe₂, and in 29 crystals whose d ln m/d ln V was 1 or more, another meta-GGA found no magnetic order in half, and typically differed by a factor of two in the rest."}, "notes": ["The remaining notes are on the crystal's structure and ground state.", "r²SCAN can give a metal moments that are too large, or that the real one lacks, and can choose the wrong order."], "caution": "The crystal's structure or ground state is in some doubt; see the notes after the results.", "structure": {"cell": {"a": 4.017, "b": 12.515, "c": 12.647}, "sites": [["La", "4a", 0, 0, 0], ["La", "4c", 0, 0.4319, 0.25], ["La", "8f", 0, 0.268, 0.6062], ["Si", "4c", 0, 0.1113, 0.25], ["O", "8f", 0, 0.375, 0.0589]], "relaxed_in": "r²SCAN", "starting_structure": "a calculated one from the Alexandria database"}, "values": {"log_moment_slope_with_log_volume": 0.39, "hydrostatic_bulk_modulus_GPa": 80.8}, "ground_state": {"method": "r²SCAN", "program": "dft", "energy_above_hull_meV_per_atom": 59, "magnetic_order": "ferromagnetic", "kind_of_order_is_decided_in_this_method": false}, "notes_on_the_results": {"notes": ["With 2% less and more volume (steps of 0.02 in ln V), and the shape and atoms relaxed, in the same magnetic order, the pressure changes by +1.68 and −1.55 GPa, which is a bulk modulus of 80.8 GPa. Each 1% of volume changes a by 0.36%, b by 0.36% and c by 0.28%.", "The integral of the spin density's size, which is 0.14 μB per atom, changes by −0.77% when squeezed and by +0.78% when stretched, so d ln m/d ln V is 0.39. The net moment changes by −0.006 and +0.007 μB per formula unit.", "The remaining notes are on the crystal's structure and ground state.", "The magnetic order is undecided, since a rougher run with opposed spins, which are slight within the atomic spheres, ended near or below parallel spins and wasn't followed up."]}, "run_times": {"this_property": ["r²SCAN relaxation in a fixed cell, 6 runs (14 atoms, 288 k-points, spin-polarised): from 47 s (1 step) to 1.7 min (5 steps) on 16 vCPUs (AMD EPYC), summing to 7.9 min."]}}